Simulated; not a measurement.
{"formula": "Rb2WF7", "space_group": "C2/c", "property": "a calculation that gave no result", "of": {"calculation": "magnetocrystalline anisotropy", "settings": {"functional": "r2SCAN", "self-consistent": false}}, "method": {"name": "magnetocrystalline anisotropy, for the crystal as relaxed in r²SCAN+U (U = 3 eV on W)", "program": "dft"}, "notes": ["The remaining notes are on the crystal's structure and ground state.", "The gap in r²SCAN+U may be too narrow, but a U on Mo or W can also open a gap in a crystal that is really a metal.", "The magnetic orders were compared without spin–orbit coupling, which is strong on W, and can change which is lowest.", "r²SCAN+U can choose the wrong magnetic order, or give one to a crystal that really has none.", "A U can give moments to a compound with one d electron that really has none, as it does the metal SrVO₃, and VO₂, whose ions really pair."], "caution": "The crystal's structure or ground state is in some doubt; see the notes after the results.", "structure": {"cell": {"a": 13.977, "b": 6.606, "c": 10.189, "beta": 133.74}, "sites": [["Rb", "8f", 0.1568, 0.1717, 0.2395], ["W", "4e", 0, 0.7037, 0.25], ["F", "4e", 0, 0.401, 0.25], ["F", "8f", 0.0809, 0.0513, 0.9091], ["F", "8f", 0.1002, 0.3003, 0.6821], ["F", "8f", 0.1556, 0.3823, 0.99]], "relaxed_in": "r²SCAN+U (U = 3 eV on W)", "starting_structure": "a calculated one from the Alexandria database"}, "ground_state": {"method": "r²SCAN+U", "program": "dft", "energy_above_hull_meV_per_atom": 18, "magnetic_order": "ferromagnetic", "kind_of_order_is_decided_in_this_method": false}, "notes_on_the_results": {"notes": ["The anisotropy is not settled, since second variation couldn't be solved, and self-consistent runs alone aren't made for an order of so low a symmetry. The finest k-mesh has 45 points, with a smearing of 0.05 eV.", "The remaining notes are on the crystal's structure and ground state.", "The crystal lies 18 meV per atom above another structure of this formula, one built by analogy with a form of Rb₂TaF₇, in space group Pmmn.", "The magnetic order is undecided, since the lowest states are too close to rank with confidence.", "The gap depends on the order: in r²SCAN+U and on the same k-points, another state, with opposed spins and no net moment, has a gap that is 0.05 eV wider."]}, "run_times": {"this_calculation": ["r²SCAN single point with force-theorem magnetic anisotropy, stopped by an error (20 atoms, 36 k-points, spin-polarised): 27 s on 16 vCPUs (AMD EPYC).", "r²SCAN single point (20 atoms, 36 k-points, spin-polarised): 46 s on 4 vCPUs (Intel Xeon).", "r²SCAN single point (20 atoms, 45 k-points, spin-polarised): 10 s on 16 vCPUs (AMD EPYC).", "pymatgen, Ewald sums of magnetic dipoles: 1 s on 4 vCPUs (AMD EPYC).", "Together these used 13 vCPU-minutes."]}}